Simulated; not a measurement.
{"fragment": "CH2C(CH)CCH", "formula": "C5H4", "face": "CsCl-type RuSi(110)", "about": "Part of a network of reactions for the thermal atomic layer deposition of RuSi on itself. The slab was cut from the crystal at rev-vdW-DF2's lattice (a = 2.931 Å), and is 6.3 Å thick, with its lowest 50% of atoms held and Ru and Si outermost. In rev-vdW-DF2 it had the lowest surface energy of 8 endings of 5 low-index faces that aren't polar, each in its smallest cell, at chemical potentials midway between those of the film's equilibria with its two neighbouring solids. In rev-vdW-DF2's tests of this slab with Cl, CO and an adatom, a finer k-mesh than the energies' moved an energy of adsorption by up to 0.03 eV (1.5%), a wider cell (where the site was the same) by 0.02 eV (1.1%), and more held layers by 0.04 eV (2.2%), where the percentages are of those energies' mean size. The film is taken to be this form of the crystal, though it may grow in another, or be amorphous.", "method": "Plane-wave PAW DFT. rev-vdW-DF2 made the structures and vibrations, from starts that learned potentials proposed, and r²SCAN+rVV10, optB88-vdW and RPBE are single points on those structures. optB88-vdW is close kin to rev-vdW-DF2, so their agreement shows little, and RPBE has no dispersion, so it binds large fragments too weakly. A star marks what is adsorbed. Each fragment is alone in its cell on a clean face, where a film that grows is crowded and rough. Energies are electronic, with no zero-point energy unless they say so. The slab is Ru32Si32, with its lowest 32 atoms held, in a cell of 0.97 nm² by 22.5 Å, with a dipole correction. Its k-mesh is 2×2 shifted for structures and 3×3 for energies, which are extrapolated from a Gaussian smearing of 0.2 eV. Each energy had a search for lower electronic states. rev-vdW-DF2's also tested for a magnet, and the other methods have spin only where it found one. Free molecules and solids were relaxed in rev-vdW-DF2 too, in cells and meshes of their own, and each method has one cutoff for them and the slab. Atoms count as bonded within 1.22 times the sum of their covalent radii plus 0.1 Å, and hollows of different stacking aren't told apart. Wavenumbers are with the slab held still, so by the reduced mass the stretch of a bond to one of its atoms is too low, by up to about half where that atom is much the lighter.", "search": "The learned potential PET-MAD relaxed 112 starts, which were made by docking it at random sites. It then tried 96 changes to the lowest. Another learned potential relaxed 144 more starts. DFT relaxed 5 of the proposed structures.", "known_errors": ["Against 9 binding energies of H, O and small molecules on Ru, Rh and Ir, derived from measurements, the mean absolute error was 0.33 eV (29% of the mean size) in rev-vdW-DF2, 0.49 (43%) in r²SCAN+rVV10, 0.33 (29%) in optB88-vdW and 0.29 (25%) in RPBE. In rev-vdW-DF2, all of them were too strong. RPBE's error is mostly that of NH₃ and two alkanes, which it binds too weakly or not at all. In rev-vdW-DF2, 7 differences between them of over 0.2 eV (0.61 on average) were 25% off, and 100% had the right sign. So rev-vdW-DF2 missed our pass mark (0.2 eV and 25%, with differences under 50% off and 85% right in sign). Trends between faces are barely tested. No measured case had a halogen, a precursor or a large ligand, or was on Mo or a compound.", "A random 75 early fragments were searched again, about three times as hard and from another seed. In rev-vdW-DF2 that found a state over 0.1 eV lower (3% of a mean formation energy) in 6 of them, by at most 0.8 eV. The larger ones among them had had about 50 to 65 starts on PET-MAD, where later ones have 112."], "first_starts_that_became_something_else_on_PET-MAD": {"cyclo[C(CCH)CH2CH]*": 4, "cyclo[C(CH)C(CH2)CH]*": 2, "CH2CCHCCH*": 1, "CH2C(CH)CHC*": 1, "others": 1}, "formation_energy_eV": {"reaction": "5 CH4(g) → CH2C(CH)CCH* + 8 H2(g)", "rev-vdW-DF2": 6.41, "r²SCAN+rVV10": 7.1, "optB88-vdW": 6.4, "RPBE": 8.34, "range": "1.94 eV, 27% of their mean size (0.70 eV without RPBE)", "signs": "agree"}, "in_rev-vdW-DF2": {"bonded": "C to 1 Ru and 1 Si (×3); C to 1 Ru (×2)", "bonds_to_the_slab_Å": {"C1–Si(s)": [1.92], "C1–Ru(s)": [2.23], "C3–Si(s)": [1.86], "C3–Ru(s)": [2.35], "C4–Ru(s)": [2.11], "C5–Si(s)": [1.86], "C5–Ru(s)": [2.22], "C7–Ru(s)": [2.3]}, "own_bonds_Å": {"C1–H2": 1.1, "C1–C3": 1.42, "C3–C4": 1.47, "C4–C5": 1.46, "C5–H6": 1.1, "C4–C7": 1.43, "C7–H8": 1.09, "C7–H9": 1.09}, "bader_charge_e": -2.35, "bader_charges_e": {"C1": -0.75, "H2": 0.05, "C3": -0.76, "C4": -0.07, "C5": -0.83, "H6": 0.04, "C7": -0.12, "H8": 0.05, "H9": 0.04}, "work_function_eV": {"clean": 5.14, "with_it": 4.51}, "d_band_centre_of_the_bonded_atoms_when_clean_eV": -1.33, "largest_move_of_a_slab_atom_Å": 0.47, "wavenumbers_cm-1": "229 255 283 334 374 408 425 562 595 661 677 754 770 802 909 937 980 1110 1152 1195 1283 1346 1438 2971 3026 3035 3119", "poses_and_their_eV_above_it_on_the_structures_mesh": [["C to 1 Ru and 1 Si (×3); C to 1 Ru (×2)", 0.0], ["C to 2 Ru; C to 1 Ru and 1 Si (×2)", 0.26], ["C to 1 Ru and 1 Si (×3); C to 2 Ru; C to 1 Ru", 0.27], ["C to 2 Ru; C to 1 Ru and 1 Si; C to 1 Ru (×2); C to 2 Ru and 1 Si", 0.53], ["C to 1 Ru and 1 Si (×2); C to 1 Ru (×2); C to 2 Ru and 1 Si", 0.55]], "structure_Å": "C1 0.00 0.00 1.69; H2 0.60 -0.01 2.61; C3 -0.86 -1.07 1.33; C4 -1.06 -2.42 1.89; C5 -2.23 -3.22 1.56; H6 -2.35 -4.11 2.21; C7 0.05 -3.21 2.31; H8 -0.13 -4.16 2.82; H9 1.01 -2.74 2.51; Si(s) -0.09 1.45 0.44; Ru(s) 0.97 -0.85 -0.12; Si(s) -1.96 -0.62 -0.09; Ru(s) -0.57 -3.41 0.10; Si(s) -3.46 -2.98 0.19"}, "run_times": ["a search for a fragment's poses with the learned potential PET-MAD (73 atoms): 406 s on 16 vCPUs (AMD EPYC).", "relaxations with a learned potential, and not DFT (73 atoms): 17 s on one shared H100.", "rev-vdW-DF2 relaxation of a slab, 6 runs (64 to 73 atoms): 22 to 154 s each on 16 vCPUs (AMD EPYC, Intel Xeon).", "rev-vdW-DF2 single point on a slab, with a search for lower electronic states, 3 runs (64 to 73 atoms): 13 to 323 s each on 16 vCPUs (AMD EPYC, Intel Xeon).", "r²SCAN+rVV10 single point on a slab, with a search for lower electronic states, 2 runs (64 to 73 atoms): 57 to 63 s each on 16 vCPUs (AMD EPYC).", "optB88-vdW single point on a slab, with a search for lower electronic states, 2 runs (64 to 73 atoms): 25 to 36 s each on 16 vCPUs (AMD EPYC).", "RPBE single point on a slab, with a search for lower electronic states, 2 runs (64 to 73 atoms): 15 to 28 s each on 16 vCPUs (AMD EPYC).", "rev-vdW-DF2 force constants of an adsorbate by finite differences in the DFT code, 2 runs (73 atoms): 206 to 259 s each on 16 vCPUs (AMD EPYC)."]}